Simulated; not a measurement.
{"material": "amorphous As₄₄In₁₈S₃₈", "family": "infrared chalcogenide glasses", "design": {"base": "As", "second": "S", "second_percent": 38, "third": "In", "third_percent": 18, "fourth": null, "fourth_percent": 0}, "nominal_atomic_percent": {"As": 44.0, "In": 18.0, "S": 38.0}, "method": "One cell of this glass, which learned potentials quenched from the melt and DFT then relaxed. One cell's values scatter about the glass's. The melts were cooled under a load, which was chosen to bring six trial glasses near their measured densities. So fast a quench leaves more disorder than a real glass has, and the composition may really crystallise or unmix. VASP then calculated the cells in r²SCAN+rVV10 at one k-point, without spin. A cell counts as relaxed if no force is over 0.15 eV/Å. A learned potential proposes how the ions follow a strain or a field, and directions in which it slides are pinned. That can leave one cell's modulus a fifth too high. The moduli are Voigt's averages, an upper bound. Neighbours are counted within 0.4 Å of the sum of their covalent radii but not across four-membered rings, and their means are over the atoms. The mean bond length averages each kind of bond's median. The formation energy is from the elements' crystals and molecules, whose runs had their own cutoff and k-meshes, with no correction. The electrons' responses are plain r²SCAN's. The spectrum is of independent electrons on a finer mesh, with the empty bands raised by HSE06's shift. Tauc's line is fitted where α is 100,000 to 400,000 per cm. The index is at 1550 nm, from that spectrum alone. The index leaves out the defects' absorption, below the Tauc gap or under 0.25 eV in r²SCAN. A nearly gapless cell's index can be a fifth from the others'.", "check_against_measurements": {"summary": "Against measurements on chalcogenide films and glasses, this method's mean error, and its root-mean-square error in a change, were: density 3% low and 4% (32 cases, and 1 with no value); Young's modulus 14% low and 20% (32 cases); index 7% high and 11% (18 cases); dielectric constant κ 4% high and 24% (8 cases, and 2 with no value); Tauc gap 22% low and 29% (27 cases). Over amorphous materials of all sorts, they were 1% high and 2% for 50 bond lengths, and 1% high and 13% for 53 coordination numbers. Between like materials the Tauc gap did no better than predicting no change. There were too few cases to judge dielectric constant κ. No formation energy or thermal conductivity was compared.", "properties": {"density": {"bar": "met", "least_change_taken_as_resolved": "10%"}, "Young's modulus": {"bar": "missed, with an error in a change of 20%, against a bar of 13% and 44% for predicting no change", "least_change_taken_as_resolved": "22%"}, "refractive index": {"bar": "missed, with an error in a change of 11%, against a bar of 3.5% and 22% for predicting no change", "least_change_taken_as_resolved": "13%"}, "mean bond length": {"bar": "missed, with an error in a change of 2.7% among films, against a bar of 2% and 22% for predicting no change", "least_change_taken_as_resolved": "4%"}, "mean coordination number": {"bar": "missed, with an error in a change of 13% (15% among films), against a bar of 10% and 69% for predicting no change", "least_change_taken_as_resolved": "17%"}}, "failed": {"Tauc gap, between like materials": "an error in a change of 29%, against a bar of 9% and 24% for predicting no change"}}, "atoms_in_the_cell": {"As": 44, "In": 18, "S": 38}, "density_g_per_cm3": 4.31, "youngs_modulus_gpa": 28.84, "mean_coordination": 3.12, "mean_bond_length_angstrom": 2.489, "formation_energy_ev_per_atom": -0.225, "refractive_index": 3.015, "tauc_gap_ev": 1.277, "bulk_modulus_gpa": 23.414, "shear_modulus_gpa": 11.138, "hse06_gap_between_levels_at_gamma_ev": 1.439, "failures": ["It gave no response to a field. The electrons didn't reach self-consistency."], "structure_from_the_learned_potential": {"cubic_cell_side_angstrom": 13.56, "positions_angstrom": {"As": [[12.476, 4.223, 1.199], [10.226, 4.511, 10.618], [12.079, 8.934, 10.053], [10.761, 6.815, 11.234], [2.22, 8.278, 12.348], [1.351, 8.128, 2.728], [9.858, 5.684, 3.204], [7.184, 5.142, 12.865], [1.716, 9.312, 4.904], [1.097, 1.384, 8.7], [2.028, 4.713, 1.596], [12.89, 11.16, 8.714], [10.959, 11.794, 11.89], [0.919, 11.366, 10.59], [8.479, 7.414, 10.415], [1.026, 4.255, 3.954], [12.854, 10.186, 12.033], [10.054, 4.675, 0.962], [4.394, 7.734, 1.685], [13.369, 0.6, 10.614], [4.699, 5.332, 12.683], [10.246, 7.041, 0.083], [9.894, 0.56, 6.722], [13.147, 9.556, 1.776], [7.79, 5.033, 10.425], [1.502, 6.27, 11.057], [12.914, 9.652, 5.553], [4.638, 7.812, 12.744], [12.887, 6.849, 3.229], [0.482, 11.771, 2.411], [4.2, 13.342, 4.908], [10.989, 4.744, 8.226], [11.455, 12.891, 9.696], [13.186, 5.761, 5.4], [2.999, 3.138, 5.116], [0.595, 7.785, 9.303], [11.215, 4.267, 4.769], [4.496, 5.243, 1.655], [12.636, 2.852, 3.307], [7.865, 7.537, 12.853], [12.925, 11.916, 4.691], [11.603, 8.9, 3.618], [2.326, 9.349, 10.103], [3.249, 0.227, 8.341]], "In": [[4.129, 7.257, 6.796], [0.016, 13.305, 6.97], [0.972, 1.503, 0.073], [10.375, 12.341, 1.962], [4.236, 13.197, 1.402], [12.987, 3.3, 11.043], [9.079, 7.756, 7.395], [7.461, 0.513, 3.397], [7.169, 13.387, 12.987], [8.012, 3.597, 6.108], [6.674, 1.202, 8.681], [4.54, 4.095, 8.212], [6.863, 6.69, 4.652], [7.339, 10.239, 1.838], [7.845, 11.231, 9.72], [4.704, 10.757, 8.386], [7.465, 10.435, 6.028], [3.762, 1.263, 11.678]], "S": [[10.743, 12.169, 4.45], [11.823, 1.57, 6.631], [9.122, 1.664, 4.784], [6.567, 12.494, 7.627], [8.964, 2.186, 8.144], [5.312, 2.69, 10.13], [8.04, 13.557, 10.731], [13.263, 5.64, 12.222], [7.88, 4.61, 3.641], [8.603, 8.396, 4.945], [5.763, 2.597, 6.579], [2.333, 2.522, 1.896], [9.233, 10.278, 7.742], [5.835, 11.441, 0.26], [6.646, 7.845, 2.13], [5.962, 9.752, 10.185], [3.634, 11.814, 3.415], [2.196, 0.96, 5.079], [7.504, 5.82, 7.16], [2.0, 2.978, 11.841], [12.198, 2.384, 13.44], [11.337, 6.944, 7.756], [8.769, 0.61, 1.261], [12.642, 13.019, 1.246], [7.274, 11.665, 3.901], [13.09, 4.355, 8.728], [9.65, 10.183, 1.161], [2.341, 13.029, 13.353], [4.508, 6.395, 9.03], [5.428, 1.511, 13.515], [2.338, 3.9, 7.073], [4.556, 6.011, 4.733], [9.516, 10.2, 11.31], [1.727, 7.629, 6.345], [2.672, 11.818, 7.381], [5.138, 1.265, 3.324], [5.147, 9.496, 6.234], [3.879, 12.818, 10.261]]}}, "structure_relaxed_by_dft": {"cubic_cell_side_angstrom": 13.636, "positions_angstrom": {"As": [[12.473, 4.179, 1.207], [10.217, 4.572, 10.947], [11.993, 8.857, 10.204], [10.708, 6.939, 11.444], [2.263, 8.667, 12.417], [1.374, 7.994, 2.732], [9.905, 5.601, 3.217], [7.082, 5.296, 13.06], [1.79, 9.277, 4.842], [1.017, 1.245, 8.805], [2.01, 4.772, 1.616], [12.448, 11.202, 8.499], [10.92, 11.814, 12.03], [0.527, 11.235, 10.275], [8.466, 7.526, 10.573], [0.996, 4.253, 3.96], [12.836, 10.211, 12.087], [10.034, 4.563, 0.978], [4.358, 7.913, 1.801], [0.183, 0.01, 10.754], [4.605, 5.586, 12.794], [10.216, 7.031, 0.256], [9.944, 0.586, 6.645], [13.309, 9.491, 1.706], [7.792, 5.11, 10.632], [1.573, 6.587, 11.276], [13.08, 9.705, 5.436], [4.636, 8.075, 12.921], [12.868, 6.828, 3.165], [0.588, 11.745, 2.283], [4.268, 13.443, 4.914], [10.934, 4.672, 8.531], [11.528, 13.027, 9.909], [13.182, 5.759, 5.367], [2.973, 3.165, 5.141], [0.523, 7.87, 9.394], [11.269, 4.21, 4.794], [4.466, 5.413, 1.733], [12.692, 2.799, 3.308], [7.885, 7.651, 13.054], [13.143, 11.985, 4.604], [11.706, 8.97, 3.531], [2.312, 9.496, 10.029], [3.253, 0.299, 8.312]], "In": [[4.194, 7.332, 6.888], [13.581, 13.255, 7.027], [1.047, 1.467, 0.085], [10.525, 12.429, 1.899], [4.375, 13.298, 1.4], [13.333, 3.836, 11.449], [9.153, 7.723, 7.516], [7.536, 0.495, 3.352], [7.281, 13.471, 13.003], [8.022, 3.608, 6.128], [6.709, 1.219, 8.677], [4.514, 4.123, 8.22], [6.886, 6.732, 4.732], [7.483, 10.272, 1.794], [7.826, 11.291, 9.693], [4.751, 10.923, 8.259], [7.569, 10.383, 5.997], [3.868, 1.22, 11.71]], "S": [[10.956, 12.257, 4.384], [11.925, 1.514, 6.596], [9.205, 1.693, 4.74], [6.663, 12.577, 7.581], [9.024, 2.191, 8.098], [5.329, 2.698, 10.147], [8.092, 0.005, 10.698], [13.488, 6.054, 12.619], [7.88, 4.637, 3.687], [8.771, 8.323, 5.019], [5.762, 2.605, 6.592], [2.355, 2.562, 1.925], [9.287, 10.276, 7.786], [5.944, 11.521, 0.24], [6.653, 7.927, 2.225], [5.901, 9.803, 10.087], [3.697, 11.914, 3.42], [2.248, 0.981, 5.137], [7.518, 5.807, 7.288], [2.083, 3.027, 11.953], [12.331, 2.368, 13.312], [11.41, 6.838, 7.981], [8.898, 0.625, 1.214], [12.843, 13.017, 1.101], [7.53, 11.703, 3.88], [13.034, 4.055, 9.01], [9.842, 10.209, 1.137], [2.49, 13.11, 13.373], [4.506, 6.407, 9.145], [5.537, 1.549, 13.561], [2.254, 3.849, 7.127], [4.571, 5.997, 4.834], [9.352, 10.321, 11.468], [1.78, 7.775, 6.481], [2.699, 11.995, 7.252], [5.2, 1.299, 3.311], [5.196, 9.559, 6.129], [3.813, 12.853, 10.217]]}}, "run_times": ["melt and quench on a learned NEP in LAMMPS, and an anneal on PET-MAD-S 1.6, 6 runs (100 atoms): 1,278 to 1,585 s each on 4 vCPUs (AMD EPYC).", "r²SCAN+rVV10 relaxation in VASP, 6 runs (100 atoms): 429 to 705 s each on 16 vCPUs (AMD EPYC, Intel Xeon).", "r²SCAN response to a field in VASP, 3 runs (100 atoms): 905 to 2,712 s each on 16 vCPUs (AMD EPYC, Intel Xeon).", "r²SCAN+rVV10 force constants in VASP, 3 runs (100 atoms): 357 to 730 s each on 16 vCPUs (AMD EPYC, Intel Xeon).", "r²SCAN+rVV10 elastic constants in VASP, 6 runs (100 atoms): 581 to 880 s each on 16 vCPUs (AMD EPYC, Intel Xeon).", "HSE06 levels in VASP, 4 runs (100 atoms): 97 to 177 s each on 16 vCPUs (AMD EPYC, Intel Xeon).", "r²SCAN optical spectrum in VASP, 4 runs (100 atoms): 316 to 783 s each on 16 vCPUs (AMD EPYC, Intel Xeon).", "r²SCAN response to a field in VASP, with no result: 5,834 s on 16 vCPUs (AMD EPYC)."]}